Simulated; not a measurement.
{"formula": "LaSF", "space_group": "P6_3/mmc", "property": "relaxed structure and formation energy", "method": {"name": "r²SCAN", "program": "dft", "known_error": "On oxides and halides in our tests, it missed measured formation enthalpies by 0.07 eV per atom and volumes by 1% on average. Its competing phases and elements may have used any of our builds. Put on one zero, their energies agreed within 0.13 meV per atom in nine of ten, but about one magnetic run in fifty ended in another state."}, "notes": ["A learned potential took the relaxation's first steps, and DFT finished it. No distortion of lower symmetry was looked for, except any that an order of spins or orbitals brings, so the crystal may be unstable against one.", "The hull is built from a list of measured and predicted phases of these elements, in the same method. Most of those were relaxed by a learned potential and then loosely by DFT, which in a few left the potential's cell as it was.", "A label such as La1 counts that element's sites, in the structure's order.", "The formation energy is relative to double hcp La, orthorhombic S₈ and F₂ molecules.", "The gap in r²SCAN is typically 20 to 30% too narrow, by our tests."], "values": {"formation_energy_eV_per_atom": -3.351, "energy_above_hull_meV_per_atom": 107, "cohesive_energy_eV_per_atom": 5.94, "band_gap_eV": 3.39, "gap_is_direct": false, "least_direct_gap_eV": 3.62, "density_g_per_cm3": 4.47, "volume_Å3_per_atom": 23.5, "magnetic_order": "none", "dimensions_of_bonding": 3, "is_polar": false, "nearest_neighbours_Å": {"La–F": 2.49, "La–S": 2.89}, "neighbours": {"La1": "6 S at 2.89 Å [LaS₆ octahedron, angles 84 to 96°]", "La2": "6 F at 2.49 Å and 2 S at 2.91 Å [LaF₆S₂ hexagonal bipyramid]", "S": "4 La (3 at 2.89 and 1 at 2.91 Å)", "F1": "3 La at 2.49 Å", "F2": "3 La at 2.49 Å"}, "lowest_mixture_of_other_formulas": [{"formula": "La2SF4", "space_group": "R-3m", "share_of_atoms": 0.583, "formation_energy_eV_per_atom": -4.058, "structure_is_from": "OQMD"}, {"formula": "La2S3", "space_group": "Pnma", "share_of_atoms": 0.417, "formation_energy_eV_per_atom": -2.517, "structure_is_from": "the Materials Project"}], "energy_above_that_mixture_meV_per_atom": 65}, "measured": ["Measured on LaSF (P4/nmm): band gap 2.71 eV (powder, diffuse reflectance).", "Measured on LaSF (tetragonal PbFCl type, P4/nmm): density 5.581 g/cm³ (X-ray density).", "Measured on LaSF (tetragonal PbFCl type, P4/nmm): density 5.54 g/cm³ (298 K, directly measured, not X-ray).", "Measured on LaSF (P4/nmm): optical gap 2.8 eV (at an unstated temperature).", "Measured on LaSF (tetragonal, PbFCl type, P4/nmm): optical gap 3.0 eV (diffuse reflectance).", "Measured on LaSF (P4/nmm): volume 18.96 Å³/atom (diffraction).", "Measured on LaSF (P4/nmm): volume 19.09 Å³/atom (diffraction)."], "structure": {"cell": {"a": 4.308, "c": 17.547}, "sites": [["La", "2a", 0, 0, 0], ["La", "2c", "1/3", "2/3", 0.25], ["S", "4f", "1/3", "2/3", 0.0841], ["F", "2b", 0, 0, 0.25], ["F", "2d", "1/3", "2/3", 0.75]], "relaxed_in": "r²SCAN", "before_relaxation": {"source": "a calculated one from the Alexandria database", "space_group": "P6_3/mmc", "cell": {"a": 4.326, "c": 17.476}, "sites": [["La", "2a", 0, 0, 0], ["La", "2c", "1/3", "2/3", 0.25], ["S", "4f", "1/3", "2/3", 0.0834], ["F", "2b", 0, 0, 0.25], ["F", "2d", "1/3", "2/3", 0.75]]}}, "notes_on_the_results": {"notes": ["Through its 6 S, La1 shares edges with 6 La, and corners with 6 La (La–S–La 121°). Through its 2 S and 6 F, La2 shares edges with 6 La, and corners with 6 La.", "The crystal lies 107 meV per atom above another structure of this formula, a measured one (COD 1521890) in space group P4/nmm. That structure has a formation energy of −3.459 eV per atom and 19.1 Å³ per atom, and is listed with 6 atoms in its primitive cell. On its own mesh of k-points, that structure's gap is 1.9 eV in r²SCAN.", "No moments survive from a start with parallel spins.", "The band gap is indirect, from Γ to M. The least direct gap lies at M."]}, "run_times": {"relaxation_and_ground_state": ["The learned potential PET-MAD, first guess at the structure, which DFT may not use (12 atoms): 15 s on 4 vCPUs (AMD EPYC).", "r²SCAN single point, 2 runs (12 atoms): 18 s (243 k-points) and 29 s (54 k-points, spin-polarised) on 4 vCPUs (Intel Xeon).", "r²SCAN relaxation (12 atoms, 54 k-points, 4 steps): 11 s on 4 vCPUs (Intel Xeon).", "r²SCAN single point with band energies, 2 runs (12 atoms, 54 k-points): 24 s (bands at 47 k-points) and 44 s (bands at 32 k-points) on 4 vCPUs (Intel Xeon).", "Together these used 9.4 vCPU-minutes."]}}